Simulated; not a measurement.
{"formula": "BaCuVTe3", "space_group": "Cmcm", "property": "plasma frequency and Fermi velocity", "method": {"name": "r²SCAN+rVV10", "program": "The DFT code and BoltzTraP2 26.3.1", "known_error": "In our tests on 28 metals, its plasma frequencies missed the measured ones by 13% in the median and were mostly too high, most of all in the magnets Fe and FeSn, at 1.7 and 2.6 times the measured."}, "notes": ["BoltzTraP2 interpolated the bands from 783 irreducible k-points. The sums over the Fermi surface are at 300 K, without spin–orbit coupling. The plasma frequency is Drude's, unscreened. All electrons are taken to have one mean free path λ, which isn't calculated. Correlations that make electrons heavier are left out.", "These are the figures of the magnetic order that is given, and can change much with that order.", "The remaining notes are on the crystal's structure and ground state.", "r²SCAN+rVV10 can give a metal moments that are too large, or that the real one lacks, and can choose the wrong order."], "caution": "The crystal's structure or ground state is in some doubt; see the notes after the results.", "values": {"plasma_frequency_eV": 1.16, "rms_fermi_velocity_1e5_m_per_s": 1.62, "resistivity_times_mean_free_path_1e-16_ohm_m2": 81.9, "lowest_plasma_frequency_eV": 0.65, "highest_plasma_frequency_eV": 1.38, "resistivity_times_mean_free_path_along_best_axis_1e-16_ohm_m2": 54.8, "resistivity_times_mean_free_path_along_worst_axis_1e-16_ohm_m2": 222, "spin_polarisation_of_current_percent": 25}, "structure": {"cell": {"a": 4.237, "b": 14.623, "c": 10.658}, "sites": [["Ba", "4c", 0, 0.2422, 0.25], ["Cu", "4c", 0, 0.5342, 0.25], ["V", "4a", 0, 0, 0], ["Te", "4c", 0, 0.933, 0.25], ["Te", "8f", 0, 0.3732, 0.545]], "relaxed_in": "r²SCAN+rVV10", "starting_structure": "a calculated one from the Open Quantum Materials Database"}, "ground_state": {"method": "r²SCAN+rVV10", "program": "dft", "energy_above_hull_meV_per_atom": 54, "magnetic_order": "ferromagnetic", "kind_of_order_is_decided_in_this_method": false}, "notes_on_the_results": {"notes": ["The plasma frequency is 1.38 eV along c, 1.30 along a and 0.65 along b, with a root mean square of 1.16.", "The resistivity times λ is 54.8 × 10⁻¹⁶ Ω m² along c, 72.0 along a and 222 along b, with a harmonic mean of 81.9.", "The mean plasma frequency is 0.91 eV for the majority spin and 0.71 eV for the minority spin, which add in squares. In these sums the two spins have 0.49 and 0.05 states per eV and atom, with root-mean-square velocities of 1.35 and 3.32 × 10⁵ m/s. With one relaxation time, the current's spin polarisation is 25%, in favour of the majority spin.", "The remaining notes are on the crystal's structure and ground state.", "The magnetic order is undecided, since the lowest states are too close to rank with confidence."]}, "run_times": {"this_property": ["r²SCAN+rVV10 single point with band energies, 8 runs (12 atoms, 288 k-points, spin-polarised): from 55 s (bands at 66 k-points) to 1.9 min (bands at 320 k-points) on 16 vCPUs (Intel Xeon), summing to 12 min.", "BoltzTraP2, band interpolation and Boltzmann transport, 4 runs (12 atoms, 10 bands): from 4 s (66 irreducible k-points) to 8 s (783 irreducible k-points) on 4 vCPUs (AMD EPYC), summing to 20 s.", "Together these used 3.3 vCPU-hours."]}}